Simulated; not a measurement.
{"formula": "SrYRh6B4", "space_group": "Pmmm", "property": "magnetic ground state among collinear orders", "method": {"name": "r²SCAN", "program": "dft", "known_error": "On metals with no moment on V to Ni or in an f shell in our tests, it told rightly whether a magnet has a net moment or is an antiferromagnet in 4 of 7, gave moments to 7 of 18 that have no magnetic order, and made weak magnets' moments several times too large. Its competing phases and elements may have used any of our builds. Put on one zero, their energies agreed within 0.13 meV per atom in nine of ten, but about one magnetic run in fifty ended in another state."}, "notes": ["The moments are spins alone, and a site's is that within a sphere whose radius is about 0.4 of its atom's shortest bond.", "The polarisation is averaged over about 0.1 eV."], "caution": "Some of these results are doubtful; see the notes after them.", "values": {"magnetic_order": "ferromagnetic", "kind_of_order_is_decided_in_this_method": false, "net_moment_μB_per_formula_unit": 0.21, "magnetisation_T": 0.015, "site_moments_μB": {"Y": 0.12}, "spin_polarisation_at_fermi_level_percent": 8, "list_of_orders": [{"order": "parallel spins", "energy_meV_per_magnetic_atom": 0}, {"order": "no moments", "energy_meV_per_magnetic_atom": 11.1}]}, "structure": {"cell": {"a": 2.948, "b": 5.585, "c": 9.67}, "sites": [["Sr", "1a", 0, 0, 0], ["Y", "1g", 0, 0.5, 0.5], ["Rh", "1d", 0.5, 0, 0.5], ["Rh", "1f", 0.5, 0.5, 0], ["Rh", "4v", 0.5, 0.2551, 0.2574], ["B", "2q", 0, 0, 0.3325], ["B", "2r", 0, 0.5, 0.166]], "relaxed_in": "r²SCAN", "starting_structure": "a calculated one, made by putting other elements into a structure from the Materials Project or the Crystallography Open Database and relaxing it with the learned potential PET-OMat"}, "ground_state": {"method": "r²SCAN", "program": "dft", "energy_above_hull_meV_per_atom": 22}, "notes_on_the_results": {"notes": ["By their coarse meshes of k-points, the list's energies can be several meV off.", "The magnetic order is undecided, since no order with opposed spins was tried. The values are for parallel spins. DFT often gives a metal weak moments that the real one lacks, so this one's may not be real.", "This is the lowest state found from two collinear starts. The list's distances and energies, per Y, are from rougher runs with fewer k-points, on the structure relaxed from parallel spins. With the two compared states relaxed and with the full k-points, the best other state lies 10.6 meV per Y higher."]}}